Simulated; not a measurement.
{"formula": "LiSi2As3", "space_group": "Cc", "property": "Bader charges", "method": {"name": "r²SCAN, with Bader's analysis of the density", "program": "our DFT code", "known_error": "In our tests on over 100 crystals, our DFT code's and VASP's mean charges of an element differed by 0.01 e in the median, and by about 0.3 e at most, in perchlorates, where our DFT code's match a calculation with all the electrons."}, "notes": ["Sites are numbered by element in the order of the structure's list, and are given only where an element's atoms differ by 0.05 e or more.", "A Bader charge is not an oxidation state: in a salt it's usually smaller, and in an alloy it also counts how the atoms share the space.", "Our own script averages the atoms' charges, and gives any maximum of the density on a bond between two like atoms of a non-metal or metalloid to those atoms."], "values": {"mean_charges_e": {"Li": 0.85, "Si": 1.24, "As": -1.11}, "charges_of_unlike_sites_e": {"Si1": 1.22, "Si2": 1.27, "As1": -1.06, "As2": -1.31, "As3": -0.97}, "mean_basin_volumes_Å3": {"Li": 3.5, "Si": 14.2, "As": 32.1}}, "structure": {"cell": {"a": 6.758, "b": 11.993, "c": 6.653, "beta": 107.92}, "sites": [["Li", "4a", 0, 0.0748, 0], ["Si", "4a", 0.0032, 0.2572, 0.5114], ["Si", "4a", 0.4757, 0.0862, 0.5086], ["As", "4a", 0.113, 0.4244, 0.3856], ["As", "4a", 0.12, 0.1009, 0.3817], ["As", "4a", 0.1243, 0.2542, 0.8923]], "relaxed_in": "r²SCAN", "starting_structure": "a calculated one from the Alexandria database"}, "ground_state": {"method": "r²SCAN", "program": "our DFT code", "energy_above_hull_meV_per_atom": 32, "magnetic_order": "none"}, "notes_on_the_results": {"notes": ["The remaining notes are on the crystal's structure and ground state.", "At its size, the gap in r²SCAN is typically 20 to 40% too narrow, by our tests, and can be under half the real one."]}, "run_times": {"this_property": ["Our DFT code, r²SCAN single point with Bader charges (12 atoms, 180 k-points): 50 s on 4 vCPUs (Intel Xeon)."]}}